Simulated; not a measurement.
{"fragment": "SiH3N(C(CH3)(NCH3))(CH3)", "formula": "SiC4H12N2", "face": "Cu(111)", "about": "Part of a network of reactions for the thermal atomic layer deposition of Cu on itself. The slab was cut from the crystal at rev-vdW-DF2's lattice (a = 3.608 Å), and is 6.2 Å thick, with its lowest 50% of atoms held. In rev-vdW-DF2's tests of this slab with Cl, CO and an adatom, a finer k-mesh than the energies' moved an energy of adsorption by up to 0.02 eV (1.4%), a wider cell (where the site was the same) by 0.03 eV (2.2%), and more held layers by 0.04 eV (3.0%), where the percentages are of those energies' mean size.", "method": "Plane-wave PAW DFT. rev-vdW-DF2 made the structures and vibrations, from starts that learned potentials proposed, and r²SCAN+rVV10, optB88-vdW and RPBE are single points on those structures. optB88-vdW is close kin to rev-vdW-DF2, so their agreement shows little, and RPBE has no dispersion, so it binds large fragments too weakly. A star marks what is adsorbed. Each fragment is alone in its cell on a clean face, where a film that grows is crowded and rough. Energies are electronic, with no zero-point energy unless they say so. The slab is Cu64, with its lowest 32 atoms held, in a cell of 0.90 nm² by 25 Å, with a dipole correction. Its k-mesh is 2×2 shifted for structures and 4×4 shifted for energies, which are extrapolated from a Gaussian smearing of 0.2 eV. Each energy had a search for lower electronic states. rev-vdW-DF2's also tested for a magnet, and the other methods have spin only where it found one. Free molecules and solids were relaxed in rev-vdW-DF2 too, in cells and meshes of their own, and each method has one cutoff for them and the slab. Atoms count as bonded within 1.22 times the sum of their covalent radii plus 0.1 Å, and hollows of different stacking aren't told apart. Wavenumbers are with the slab held still, so by the reduced mass the stretch of a bond to one of its atoms is too low, by up to about half where that atom is much the lighter.", "search": "The learned potential PET-MAD relaxed 112 starts, which were made by bringing the free molecule down onto the face, and as that could put its centre on the slab, 72 more that were docked. It then tried 96 changes to the lowest. Another learned potential relaxed 144 more starts. DFT relaxed 4 of the proposed structures.", "known_errors": ["Against 9 binding energies of H, O and small molecules on Ru, Rh and Ir, derived from measurements, the mean absolute error was 0.33 eV (29% of the mean size) in rev-vdW-DF2, 0.49 (43%) in r²SCAN+rVV10, 0.33 (29%) in optB88-vdW and 0.29 (25%) in RPBE. In rev-vdW-DF2, all of them were too strong. RPBE's error is mostly that of NH₃ and two alkanes, which it binds too weakly or not at all. In rev-vdW-DF2, 7 differences between them of over 0.2 eV (0.61 on average) were 25% off, and 100% had the right sign. So rev-vdW-DF2 missed our pass mark (0.2 eV and 25%, with differences under 50% off and 85% right in sign). Trends between faces are barely tested. No measured case had a halogen, a precursor or a large ligand, or was on Mo or a compound.", "A random 75 early fragments were searched again, about three times as hard and from another seed. In rev-vdW-DF2 that found a state over 0.1 eV lower (3% of a mean formation energy) in 6 of them, by at most 0.8 eV. The larger ones among them had had about 50 to 65 starts on PET-MAD, where later ones have 112."], "first_starts_that_became_something_else_on_PET-MAD": {"[CH3][N]1[SiH3]2[N]([CH3])[C]12[CH3]*": 31, "SiH2N(C(CH3)(NCH3))(CH3)* + H*": 10, "[CH3][N]1[SiH2]2[N]([CH3])[C]12[CH3]* + H*": 4, "[CH3][N]1[SiH]2[N]([CH3])[C]12[CH3]* + 2 H*": 3}, "adsorption_energy_eV": {"reaction": "SiH3N(C(CH3)(NCH3))(CH3)(g) → SiH3N(C(CH3)(NCH3))(CH3)*", "rev-vdW-DF2": -0.9, "r²SCAN+rVV10": -1.48, "optB88-vdW": -0.83, "RPBE": 0.81, "range": "2.29 eV, 228% of their mean size (0.65 eV without RPBE)", "signs": "differ, but only by RPBE's"}, "formation_energy_eV": {"reaction": "4 CH4(g) + 2 NH3(g) + SiH4(g) → SiH3N(C(CH3)(NCH3))(CH3)* + 7 H2(g)", "rev-vdW-DF2": 3.37, "r²SCAN+rVV10": 3.39, "optB88-vdW": 3.34, "RPBE": 6.08, "range": "2.74 eV, 68% of their mean size (0.05 eV without RPBE)", "signs": "agree"}, "desorption": {"about": "Whole, by detailed balance with an ideal gas, assuming that every collision sticks with no barrier, on 15 sites a nm². It may react sooner. The adsorbate's atoms vibrate harmonically on a rigid slab, with imaginary modes and those under 50 cm⁻¹ raised to that, which understates the entropy of what is loosely bound.", "°C": [200, 300, 400], "rev-vdW-DF2_zero_point_change_on_adsorbing_eV": -0.02, "free_energy_of_adsorption_at_10_Pa_eV": {"rev-vdW-DF2": [0.58, 0.89, 1.2], "r²SCAN+rVV10": [-0.01, 0.31, 0.61], "optB88-vdW": [0.64, 0.95, 1.26]}, "log10_rate_constant_per_s": {"rev-vdW-DF2": [10.0, 11.6, 12.8], "r²SCAN+rVV10": [3.8, 6.5, 8.4], "optB88-vdW": [10.7, 12.2, 13.2], "range": [6.9, 5.7, 4.8]}, "unbound_at_this_structure_or_too_weakly_bound_for_a_rate_in": ["RPBE"]}, "in_rev-vdW-DF2": {"bonded": "N to 1 Cu; Si to 3 Cu; H to 1 Cu (×2)", "bonds_to_the_slab_Å": {"N5–Cu(s)": [2.08], "Si16–Cu(s)": [2.33, 2.37, 2.81], "H17–Cu(s)": [1.66], "H19–Cu(s)": [1.65]}, "own_bonds_Å": {"C1–N5": 1.47, "N5–C6": 1.3, "C6–C7": 1.51, "C6–N11": 1.39, "N11–C12": 1.47, "N11–Si16": 1.82, "Si16–H17": 1.64, "Si16–H18": 1.5, "Si16–H19": 1.66}, "bader_charge_e": -0.11, "bader_charges_e": {"C1": 0.31, "N5": -1.12, "C6": 0.99, "C7": 0.01, "N11": -1.38, "C12": 0.31, "Si16": 2.26}, "work_function_eV": {"clean": 5.02, "with_it": 3.38}, "d_band_centre_of_the_bonded_atoms_when_clean_eV": -2.44, "largest_move_of_a_slab_atom_Å": 0.19, "wavenumbers_cm-1": "35 65 72 88 98 127 163 174 193 222 252 276 290 355 419 429 472 514 534 557 649 686 725 816 951 994 1019 1072 1093 1100 1106 1146 1151 1196 1283 1328 1349 1374 1405 1408 1412 1416 1430 1438 1450 1454 1557 2068 2888 2911 2946 2950 2970 2987 3002 3009 3087", "poses_and_their_eV_above_it_on_the_structures_mesh": [["N to 1 Cu; Si to 3 Cu; H to 1 Cu (×2)", 0.0], ["N to 1 Cu; H to 1 Cu", 0.07]], "structure_Å": "C1 0.00 0.00 2.86; H2 0.83 -0.72 2.76; H3 -0.86 -0.43 2.32; H4 -0.28 0.09 3.92; N5 0.32 1.29 2.25; C6 1.00 2.16 2.95; C7 1.75 1.80 4.21; H8 1.55 0.77 4.52; H9 2.83 1.89 4.02; H10 1.50 2.48 5.04; N11 1.11 3.48 2.52; C12 2.15 4.32 3.14; H13 2.21 5.27 2.59; H14 1.94 4.54 4.20; H15 3.14 3.83 3.05; Si16 -0.37 4.40 1.98; H17 -1.40 3.17 1.65; H18 -1.07 4.87 3.22; H19 0.38 5.85 1.68; Cu(s) 0.09 1.28 0.19; Cu(s) 1.39 3.49 -0.01; Cu(s) 0.07 5.74 0.06; Cu(s) -1.28 3.50 0.03"}, "doubts": ["Some of these results are doubtful; see the notes after them."], "notes_on_the_results": {"doubts": ["In DFT 2 of its 4 starts didn't stay whole, and the lowest of those became [CH3][N]1[SiH2]2[N]([CH3])[C]12[CH3]* + H*, so this minimum may be a high and short-lived one, whose energy is no guide to how strongly the face binds it."]}, "run_times": ["a search for a fragment's poses with the learned potential PET-MAD (83 atoms): 1,790 s on 16 vCPUs (AMD EPYC).", "relaxations with a learned potential, and not DFT (83 atoms): 20 s on one shared H100.", "rev-vdW-DF2 relaxation of a slab, 5 runs (64 to 83 atoms): 33 to 662 s each on 16 vCPUs (AMD EPYC, Intel Xeon).", "rev-vdW-DF2 single point on a slab, with a search for lower electronic states, 4 runs (64 to 83 atoms): 22 to 1,202 s each on 16 vCPUs (AMD EPYC, Intel Xeon).", "r²SCAN+rVV10 single point on a slab, with a search for lower electronic states, 2 runs (64 to 83 atoms): 210 to 492 s each on 16 vCPUs (AMD EPYC, Intel Xeon).", "optB88-vdW single point on a slab, with a search for lower electronic states, 2 runs (64 to 83 atoms): 73 to 101 s each on 16 vCPUs (AMD EPYC, Intel Xeon).", "RPBE single point on a slab, with a search for lower electronic states, 2 runs (64 to 83 atoms): 50 to 80 s each on 16 vCPUs (AMD EPYC).", "rev-vdW-DF2 force constants of an adsorbate by finite differences in the DFT code, 4 runs (83 atoms): 260 to 2,331 s each on 16 vCPUs (AMD EPYC, Intel Xeon)."]}